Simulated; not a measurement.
{"formula": "BaSrS2", "space_group": "P6_3/mmc", "property": "band gap", "method": {"name": "HSE06, without phonons or spin–orbit coupling, but for the values that name the coupling", "program": "dft", "known_error": "In our tests on 150 semiconductors to which it gave 1 to 4 eV, HSE06 missed the measured gap by 0.3 eV on average, and was up to about 1 eV too narrow in ionic ones."}, "caution": "The crystal's structure or ground state is in some doubt; see the notes after the results.", "values": {"band_gap_eV": 3.1, "gap_type": "indirect", "valence_top_at": "Γ", "conduction_bottom_at": "M", "least_direct_gap_eV": 3.56, "least_direct_gap_at": "M", "band_gap_with_spin_orbit_eV": 3.1}, "structure": {"cell": {"a": 4.317, "c": 14.661}, "sites": [["Ba", "2c", "1/3", "2/3", 0.25], ["Sr", "2a", 0, 0, 0], ["S", "4f", "1/3", "2/3", 0.6169]], "relaxed_in": "r²SCAN+rVV10", "starting_structure": "a calculated one from the Alexandria database"}, "ground_state": {"method": "r²SCAN+rVV10", "program": "dft", "energy_above_hull_meV_per_atom": 36, "band_gap_eV": 2.48, "magnetic_order": "none"}, "notes_on_the_results": {"notes": ["Spin–orbit coupling doesn't change the gap in r²SCAN on this structure, and so is taken not to change HSE06's.", "The remaining notes are on the crystal's structure and ground state.", "Another structure of this formula, one from Alexandria in space group R-3m, lies 23 meV per atom below the crystal."]}, "run_times": {"this_property": ["HSE06 single point with band energies (8 atoms, 54 k-points, bands at 2 k-points): 14 s on 16 vCPUs (AMD EPYC).", "r²SCAN single point, 2 runs (8 atoms): 5 s (54 k-points) and 8 s (243 k-points) on 4 vCPUs (AMD EPYC).", "r²SCAN single point with band energies, 2 runs (8 atoms, 54 k-points): 8 s (bands at 8 k-points) and 11 s (bands at 47 k-points) on 4 vCPUs (AMD EPYC).", "r²SCAN+SOC single point with band energies (8 atoms, 54 k-points, with a search for the band edges over many further k-points): 10 s on 16 vCPUs (AMD EPYC).", "Together these used 8.5 vCPU-minutes.", "Of these, the runs added for a study of the band edges with spin–orbit coupling (methods run: r²SCAN, r²SCAN+SOC) used 4.8 vCPU-minutes.", "A calculation may also rest on runs that weren't added for it."]}}